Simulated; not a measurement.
{"formula": "Ag5Au2Ga2", "space_group": "C2/m", "property": "plasma frequency and Fermi velocity", "method": {"name": "r²SCAN", "program": "The DFT code and BoltzTraP2 26.3.1", "known_error": "In our tests on 28 metals, its plasma frequencies missed the measured ones by 13% in the median and were mostly too high, most of all in the magnets Fe and FeSn, at 1.7 and 2.6 times the measured."}, "notes": ["BoltzTraP2 interpolated the bands from 2658 irreducible k-points. The sums over the Fermi surface are at 300 K, without spin–orbit coupling. The plasma frequency is Drude's, unscreened. All electrons are taken to have one mean free path λ, which isn't calculated. Correlations that make electrons heavier are left out."], "values": {"plasma_frequency_eV": 6.9, "rms_fermi_velocity_1e5_m_per_s": 10.6, "resistivity_times_mean_free_path_1e-16_ohm_m2": 11.4, "lowest_plasma_frequency_eV": 5.83, "highest_plasma_frequency_eV": 7.81, "resistivity_times_mean_free_path_along_best_axis_1e-16_ohm_m2": 9.2, "resistivity_times_mean_free_path_along_worst_axis_1e-16_ohm_m2": 15.3}, "structure": {"cell": {"a": 8.509, "b": 4.062, "c": 9.367, "beta": 97.76}, "sites": [["Ag", "2a", 0, 0, 0], ["Ag", "4i", 0.1693, 0, 0.5761], ["Ag", "4i", 0.2915, 0, 0.8953], ["Au", "4i", 0.4201, 0, 0.2278], ["Ga", "4i", 0.119, 0, 0.2943]], "relaxed_in": "r²SCAN", "starting_structure": "a calculated one from the Alexandria database"}, "ground_state": {"method": "r²SCAN", "program": "dft", "energy_above_hull_meV_per_atom": 76, "magnetic_order": "none"}, "notes_on_the_results": {"notes": ["The plasma frequency is 7.81 eV at 3° from the normal to the bc plane, 6.91 along b and 5.83 at 3° from c, with a root mean square of 6.90. On their own k-mesh, these sums have 0.29 states per eV and atom at the Fermi level.", "The resistivity times λ is 9.20 × 10⁻¹⁶ Ω m² at 5° from the normal to the bc plane, 11.2 along b and 15.3 at 5° from c, with a harmonic mean of 11.4."]}, "run_times": {"this_property": ["r²SCAN single point with band energies, 9 runs (9 atoms, 300 k-points): from 12 s (bands at 148 k-points) to 41 s (bands at 320 k-points) on 16 vCPUs, summing to 3.5 min.", "BoltzTraP2, band interpolation and Boltzmann transport, 4 runs (9 atoms, 6 bands): from 14 s (349 irreducible k-points) to 54 s (2,658 irreducible k-points) on 4 vCPUs (AMD EPYC), summing to 1.7 min.", "Together these used 62 vCPU-minutes."]}}